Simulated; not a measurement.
{"formula": "Bi2GeO5", "space_group": "Cmc2_1", "property": "core-level shift in X-ray photoemission", "of": {"line": "Ge 3d", "reference": "germanium, in space group 227"}, "method": {"name": "r²SCAN without spin–orbit coupling, with a core electron taken out of one atom in a supercell of 96 atoms, and the valence electrons relaxed (ΔSCF). Our own script subtracts the reference crystal's result", "program": "VASP 6.6.1, with our DFT code and pydefect 0.10.1 for a charged supercell's images", "known_error": "In our tests on 16 lines of oxides with a gap, 11 shifts were 0.4 to 1.5 eV above the measured ones, by 1.1 on average, and the others, which were Ti's and those of the narrow-gap Bi₂O₂Se, were up to 0.8 below them."}, "notes": ["The hole leaves the supercell charged. The screening part includes a correction of +0.38 eV for its periodic images, with the electrons' permittivity of 4.6 to 5.0 that our DFT code gives in r²SCAN.", "Where Ge is bonded to oxygen or fluorine, as here, its line is less sure than usual. In our tests on oxides, a second code's shifts differed from VASP's by 0.3 to 0.5 eV.", "Counted from the valence band's top, as the known error's measurements of such crystals are too, a shift tells as much of that top as of the atom's charge. Counted from the Fermi level, as most spectra are, the line would lie higher by up to that top's real distance from the conduction band. The top is r²SCAN's, whose error differs between kinds of state, so a small shift between two crystals with unlike tops may be the functional's.", "The reference is counted from its valence band's top, so the shift is higher than it would be from its Fermi level, by up to its gap. The reference's hole is corrected for its periodic images, and that is subtracted with it.", "A positive shift is a higher binding energy than the reference's. The initial-state part is from the level's depth in the ground state, and the screening part is positive where the hole is screened less well than in the reference. Satellites, vibrations and surfaces are left out.", "The level's depth is from the crystal's own cell, and the screening part from two runs of the supercell with the same settings, with the hole and without. There the hole's atom is a species of its own, and the others may have softer PAW files.", "The reference was calculated at its measured structure.", "The remaining notes are on the crystal's structure and ground state.", "With spin–orbit coupling a gap in r²SCAN is usually too narrow, so it needn't be nearer the real one than the gap without."], "caution": "The crystal's structure or ground state is in some doubt; see the notes after the results.", "values": {"binding_energy_from_the_valence_band_top_eV": 28.94, "binding_energy_shift_eV": -0.42, "initial_state_part_eV": -1.31, "screening_part_eV": 0.89, "counted_from": "the valence band's top", "reference_counted_from": "the valence band's top"}, "structure": {"cell": {"a": 15.722, "b": 5.519, "c": 5.401}, "sites": [["Bi", "8b", 0.1684, 0.2193, 0], ["Ge", "4a", 0, 0.3138, 0.4578], ["O", "4a", 0, 0.4163, 0.7719], ["O", "8b", 0.0959, 0.1682, 0.4065], ["O", "8b", 0.2481, 0.0146, 0.7236]], "relaxed_in": "r²SCAN", "starting_structure": "a calculated one from the Materials Project"}, "ground_state": {"method": "r²SCAN", "program": "our DFT code", "energy_above_hull_meV_per_atom": 9, "magnetic_order": "none"}, "notes_on_the_results": {"notes": ["The remaining notes are on the crystal's structure and ground state.", "Learned potentials relaxed some other structures of this formula and put them higher, and DFT didn't calculate them, so one may still be lower.", "Without spin–orbit coupling, a wide gap in r²SCAN of an oxide of Bi is typically within about 10% of the measured edge of absorption."]}, "run_times": {"this_property": ["Our DFT code, r²SCAN DFPT permittivity and Born charges with their ground state (16 atoms, 36 k-points, 36-point k-mesh for the density and further k-points of its own for the field's response): 14 s on 16 vCPUs (AMD EPYC).", "Our DFT code, r²SCAN DFPT permittivity and Born charges with their ground state (2 atoms, 9×9×9 k-mesh, 9×9×9 k-mesh for the density and further k-points of its own for the field's response): 6 s on 4 vCPUs (AMD EPYC).", "pydefect, image-charge correction, 2 runs: 1 to 3 s each on 4 vCPUs (AMD EPYC).", "Its runs, timed or not, include those on its reference."]}}